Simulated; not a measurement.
{"formula": "Ca(OH)2", "space_group": "P-3m1", "property": "relaxed structure and ground state", "method": {"name": "rev-vdW-DF2", "program": "VASP 6.6.1", "in_general": "The crystal is relaxed with density functional theory in VASP, a plane-wave PAW code, using rev-vdW-DF2, a nonlocal van der Waals functional, with spin. DFT starts from a learned potential's guess (PET-MAD or PET-OMat) where that lies near the starting structure, and from the starting structure too where the guess goes far. A few collinear magnetic orders are tried wherever a moment survives, and the relaxation keeps the starting symmetry unless such an order lowers it. All this is at 0 K, for perfectly ordered crystals, without zero-point energy, spin–orbit coupling or a Hubbard U. VASP gives the energies, forces and stresses, and our own optimiser moves the atoms and the cell, with the stress corrected for the finite cutoff."}, "structure": {"cell": {"a": 3.582, "c": 4.828}, "sites": [["Ca", "1a", 0, 0, 0], ["O", "2d", "1/3", "2/3", 0.2375], ["H", "2d", "1/3", "2/3", 0.4392]], "relaxed_in": "rev-vdW-DF2", "starting_structure": "a measured one from the Crystallography Open Database", "before_relaxation": {"space_group": "P-3m1", "cell": {"a": 3.589, "c": 4.911}, "sites": [["Ca", "1a", 0, 0, 0], ["O", "2d", "1/3", "2/3", 0.2341], ["H", "2d", "1/3", "2/3", 0.4285]]}}, "values": {"volume_Å3_per_atom": 10.73, "density_g_per_cm3": 2.29, "formation_energy_eV_per_atom": -1.976, "band_gap_eV": 4.22, "least_direct_gap_eV": 4.22, "magnetic_order": "none"}, "measured": ["Measured at an unlisted temperature: a = 3.589 Å and c = 4.911 Å (Acta Crystallographica B 49, 812, 1993; COD 1001769). The relaxed volume is 2.1% smaller. In the measured cell, the relaxed fractional coordinates put every atom within 0.06 Å of its measured place."], "notes_on_the_results": {"notes": ["Relaxed Ca(OH)₂: space group P-3m1, 5 atoms in the primitive cell, 10.73 Å³ per atom, 2.29 g/cm³", "Neighbours: Ca has 6 O at 2.36 Å [CaO₆ octahedron, angles 82 to 98°]. O has 1 H at 0.97 Å and 3 Ca at 2.36 Å. H has 1 O at 0.97 Å, and faces 3 O at 2.59 Å (O–H···O 127°). The shortest Ca–Ca distance is 3.58 Å.", "The strongest bonds, judged by their lengths, form layers, and the shortest contact between those is H–H at 2.15 Å. Between atoms other than H it is O–O at 3.27 Å.", "Formation energy: −1.976 eV per atom, from fcc Ca (space group Fm-3m), O₂ molecules and H₂ molecules.", "Magnetism: no moments survive from a start with parallel spins.", "Band gap (rev-vdW-DF2): 4.22 eV, direct, at Γ."]}, "run_times": {"this_calculation": ["VASP, rev-vdW-DF2 single point (5 atoms, 100 k-points, spin-polarised, light settings): 13 s on 16 vCPUs (AMD EPYC).", "The learned potential PET-OMat, finite-difference Hessian to precondition DFT's relaxation, 2 runs (5 atoms): 7 to 12 s each on 4 vCPUs.", "VASP, rev-vdW-DF2 relaxation, 2 runs (5 atoms): 27 s (100 k-points, 4 steps) and 41 s (450 k-points, 3 steps) on 16 vCPUs (AMD EPYC).", "VASP, rev-vdW-DF2 single point with band energies (5 atoms, 240 k-points, bands at 134 k-points): 40 s on 16 vCPUs (AMD EPYC).", "Together these used 34 vCPU-minutes."]}}